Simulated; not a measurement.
{"formula": "Li4Y5Tl4", "space_group": "I4/m", "property": "orbital make-up of the electronic states", "method": {"name": "r²SCAN, with Löwdin's projections of the states", "program": "our DFT code", "known_error": "In our tests on 61 crystals, our DFT code and VASP agreed within 0.05 eV on a centre and 1 point on a share nine times in ten, but another choice of orbitals often changes a share by 10 to 60% of itself, and typically moves a centre by 0.1 eV, or by 0.3 for an early metal's d and 0.7 for a metal's p."}, "notes": ["Our DFT code projects the states on free atoms' orbitals, made orthogonal by Löwdin's method, and our own script averages over energy, so counts and shares are approximate.", "A shell's centre is the mean energy of the middle 80% of its filled states, over all its element's atoms, and its marks are the means around their 10% and 90% points. Its count includes its share of the bonds, so a formally empty shell has one too.", "Energies are from the Fermi level, and states are counted down to −17 eV. A shell may have gaps between its marks, so its centre is a mean and needn't be a level. Weight in a distant band can pull a mark far out, and the centre too.", "Densities of states are of both spins, and are converged to about 5%, except beside narrow peaks and in dips. Those at the Fermi level are averaged over about 0.1 eV, so beside a steep edge they take in its tail.", "The rest of the states lies in shells that aren't named, such as most elements' outer s, or in no orbital, as between the atoms. Most metals' empty p shells aren't projected on, so their neighbours' counts and shares take in part of that weight.", "The d shell of Y is wide enough to take in part of the neighbours' states, so its weight in the filled states and at the Fermi level can be too high.", "These states are calculated without spin–orbit coupling, which would split Tl 6p.", "The remaining notes are on the crystal's structure and ground state.", "r²SCAN can give a metal moments that are too large, or that the real one lacks, and can choose the wrong order."], "values": {"filled_shells": {"Y 4d": {"electrons_per_atom": 1.9, "centre_eV": -1.43, "lower_mark_eV": -5.7, "upper_mark_eV": -0.2}, "Tl 6s": {"electrons_per_atom": 1.4, "centre_eV": -6.85, "lower_mark_eV": -7.6, "upper_mark_eV": -4.9}, "Tl 6p": {"electrons_per_atom": 2.8, "centre_eV": -1.42, "lower_mark_eV": -2.9, "upper_mark_eV": -0.4}}, "states_at_the_fermi_level_per_eV_per_atom": 0.35, "mean_states_per_eV_per_atom_in_ranges_from_the_fermi_level": {"−1.5 to 0 eV": 0.7, "−0.3 to 0 eV": 0.53, "0 to 0.3 eV": 0.36, "0 to 1.5 eV": 0.67}, "shares_at_the_fermi_level_percent": {"Y 4d": 63, "Tl 6p": 24, "Tl 6s": 1, "the rest": 11}, "states_at_the_fermi_level_per_eV_per_atom_of_its_element": {"Y 4d": 0.57, "Tl 6s": 0.013, "Tl 6p": 0.27}}, "structure": {"cell": {"a": 12.833, "c": 3.976}, "sites": [["Li", "8h", 0.0957, 0.4193, 0], ["Y", "2a", 0, 0, 0], ["Y", "8h", 0.2874, 0.6264, 0], ["Tl", "8h", 0.0651, 0.7499, 0]], "relaxed_in": "r²SCAN", "starting_structure": "a calculated one from the Alexandria database"}, "ground_state": {"method": "r²SCAN", "program": "our DFT code", "energy_above_hull_meV_per_atom": 9, "magnetic_order": "ferromagnetic"}, "notes_on_the_results": {"notes": ["Within 1.5 eV of the Fermi level the density of states, per eV and atom and averaged over about 0.1 eV, is highest (1.15) at −0.65 eV. It stays above half of that from −1.23 to −0.18 eV. Within 1.5 eV of the Fermi level it is lowest (0.34) at +0.05 eV."]}, "run_times": {"this_property": ["Our DFT code, r²SCAN single point with density of states, 2 runs (13 atoms, 17×17×17 k-mesh for the density of states, spin-polarised): 4.4 min (14×14×14 k-mesh) and 6.7 min (9×9×9 k-mesh) on 16 vCPUs (AMD EPYC)."]}}